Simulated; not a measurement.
{"formula": "La3Co2Ge4", "space_group": "C2/m", "property": "magnetic ground state among collinear orders", "method": {"name": "r²SCAN", "program": "dft", "known_error": "On metals of V to Ni other than oxides and halides in our tests, it told rightly whether a magnet has a net moment or is an antiferromagnet in 82 of 96, made strong magnets' net moments 14% too large on average, and gave moments to 13 of 22 that have no magnetic order. Its competing phases and elements may have used any of our builds. Put on one zero, their energies agreed within 0.13 meV per atom in nine of ten, but about one magnetic run in fifty ended in another state."}, "notes": ["The moments are spins alone, and a site's is that within a sphere whose radius is about 0.4 of its atom's shortest bond.", "r²SCAN puts the magnetic metals Cr, Fe and Co too low in energy beside many of their compounds, so one that has been made can seem unstable, most of all where that element is among its competing phases.", "Plain r²SCAN's moments in the antiferromagnetic metals that we tested were about right where the measured ones are large, but 1 to 2 μB too high where those are about 2 μB or less. Plain r²SCAN also gives moments, small or large, to many metals that have no magnetic order."], "caution": "Some of these results are doubtful; see the notes after them.", "structure": {"cell": {"a": 11.51, "b": 4.247, "c": 8.381, "beta": 108.71}, "sites": [["La", "2a", 0, 0, 0], ["La", "4i", 0.3855, 0, 0.3177], ["Co", "4i", 0.302, 0, 0.6392], ["Ge", "4i", 0.1169, 0, 0.3946], ["Ge", "4i", 0.2844, 0, 0.9208]], "relaxed_in": "r²SCAN", "starting_structure": "a calculated one from the Alexandria database"}, "values": {"magnetic_order": "antiferromagnetic", "kind_of_order_is_decided_in_this_method": true, "net_moment_μB_per_formula_unit": 0.0, "site_moments_μB": {"Co": [1.34, -1.34]}, "list_of_orders": [{"order": "the ground state's order (spins opposed in half of the Co–Co pairs at 3.17 Å, all at 5.71 Å, all at 6.19 Å and none at 6.63 Å)", "energy_meV_per_magnetic_atom": -49}, {"order": "spins opposed in half of the Co–Co pairs at 3.17 Å, all at 5.71 Å, none at 6.19 Å and none at 6.63 Å", "energy_meV_per_magnetic_atom": -46}, {"order": "spins opposed in half of the Co–Co pairs at 3.17 Å, all at 5.71 Å, none at 6.19 Å and all at 6.63 Å", "energy_meV_per_magnetic_atom": -45}, {"order": "spins opposed in half of the Co–Co pairs at 3.17 Å, none at 5.71 Å, all at 6.19 Å and all at 6.63 Å", "energy_meV_per_magnetic_atom": -41}, {"order": "parallel spins", "energy_meV_per_magnetic_atom": 0}, {"order": "spins opposed in all of the Co–Co pairs at 3.17 Å, none at 5.71 Å, none at 6.19 Å and none at 6.63 Å", "energy_meV_per_magnetic_atom": 8.6}]}, "ground_state": {"method": "r²SCAN", "program": "dft", "energy_above_hull_meV_per_atom": 34}, "notes_on_the_results": {"notes": ["By their coarse meshes of k-points, the list's energies can be several meV off.", "Spins are opposed in half of the Co–Co pairs at 3.10 Å and in all at 4.25 Å. The spins form (110) layers 1.6 to 2.4 Å apart, two up and two down.", "This is the lowest state found from 14 collinear starts. The list's distances and energies, per Co, are from rougher runs with fewer k-points, on the structure relaxed from parallel spins. With the two compared states relaxed and with the full k-points, this state lies 59 meV per Co below parallel spins. The list leaves out further states, from −36 up.", "By our own fit to the orders' energies, the couplings compete. So a non-collinear order, which this search leaves out, is likely to be lower.", "In its magnetic order, a distortion strains the crystal by up to 0.3% and shifts atoms by up to 0.02 Å, which is averaged out in the structure that is given."]}}